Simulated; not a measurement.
{"formula": "Tl2TeBr6", "space_group": "P4/mnc", "property": "relaxed structure and ground state", "method": {"name": "PBEsol", "program": "dft", "in_general": "The crystal is relaxed with density functional theory in a plane-wave PAW code, using PBEsol, a GGA functional, with spin. DFT starts from a learned potential's guess (PET-MAD or PET-OMat) where that lies near the starting structure, and from the starting structure too where the guess goes far. A few collinear magnetic orders are tried wherever a moment survives, and the relaxation keeps the starting symmetry unless such an order lowers it. All this is at 0 K, for perfectly ordered crystals, without zero-point energy, spin–orbit coupling, a Hubbard U or long-range dispersion forces.", "caveats": ["Spin–orbit coupling, which is left out, may narrow this gap. In our tests on 202 insulators with thallium, pooled over methods from PBE and r²SCAN to hybrids and G₀W₀, it took 0.15 eV off the gap in the median, and up to 1.0."]}, "structure": {"cell": {"a": 7.232, "c": 11.004}, "sites": [["Tl", "4d", 0, 0.5, 0.25], ["Te", "2a", 0, 0, 0], ["Br", "4e", 0, 0, 0.2466], ["Br", "8h", 0.2011, 0.3147, 0]], "relaxed_in": "PBEsol", "starting_structure": "a measured one from the Crystallography Open Database", "before_relaxation": {"space_group": "P4/mnc", "cell": {"a": 7.468, "c": 10.682}, "sites": [["Tl", "4d", 0, 0.5, 0.25], ["Te", "2a", 0, 0, 0], ["Br", "4e", 0, 0, 0.255], ["Br", "8h", 0.2292, 0.2883, 0]]}}, "values": {"volume_Å3_per_atom": 31.97, "density_g_per_cm3": 5.86, "formation_energy_eV_per_atom": -0.578, "band_gap_eV": 2.0, "least_direct_gap_eV": 2.19, "magnetic_order": "none"}, "measured": ["Measured at an unlisted temperature: a = 7.468 Å and c = 10.682 Å (Journal of Alloys and Compounds 367, 115, 2004; COD 1533512). The relaxed volume is 3.4% smaller. In the measured cell, the relaxed fractional coordinates put every atom within 0.29 Å of its measured place."], "notes_on_the_results": {"notes": ["Relaxed Tl₂TeBr₆: space group P4/mnc, 18 atoms in the primitive cell, 31.97 Å³ per atom, 5.86 g/cm³", "Neighbours: Tl has 8 Br (4 at 3.39 and 4 at 3.62 Å) [distorted TlBr₈ cube; 4 more Br at 4.17 Å]. Te has 6 Br (4 at 2.70 and 2 at 2.71 Å) [TeBr₆ octahedron]. Br1 has 1 Te at 2.71 Å and 4 Tl at 3.62 Å. Br2 has 1 Te at 2.70 Å and 2 Tl at 3.39 Å.", "DFT ends in this structure both from the starting structure and from a learned potential's guess.", "Formation energy: −0.578 eV per atom, from hcp Tl (space group P6_3/mmc), trigonal Te (space group P3_121) and solid Br₂ (space group Cmce).", "Magnetism: no moments survive from a start with parallel spins.", "Band gap (PBEsol): 2.00 eV, indirect, from M to R. The least direct gap is 2.19 eV, at a point near k = (0.41, 0, 0.41). Spin–orbit coupling, which is left out, may narrow this gap. In our tests on 202 insulators with thallium, pooled over methods from PBE and r²SCAN to hybrids and G₀W₀, it took 0.15 eV off the gap in the median, and up to 1.0. Here k is in the reciprocal axes of the conventional cell."]}, "run_times": {"this_calculation": ["PBEsol single point, 2 runs (18 atoms, spin-polarised): 18 s (3×3×3 k-mesh) and 20 s (18 k-points) on 4 vCPUs (Intel Xeon).", "PBEsol relaxation, 3 runs (18 atoms, 18 k-points): from 18 s (4 steps) to 27 s (6 steps) on 4 vCPUs (Intel Xeon), summing to 70 s.", "PBEsol relaxation (18 atoms, 64 k-points, 2 steps): 22 s on 16 vCPUs (Intel Xeon).", "PBEsol single point with band energies, 5 runs (18 atoms, 16 k-points): from 18 s (bands at 10 k-points) to 36 s (bands at 31 k-points) on 4 vCPUs (Intel Xeon), summing to 2.1 min.", "Together these used 22 vCPU-minutes."]}}